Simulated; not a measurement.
{"formula": "LiSr2ReN4", "space_group": "P2_1/m", "property": "dielectric response", "method": {"name": "r²SCAN perturbation theory, at 0 K", "program": "dft", "known_error": "In our tests against measurements, in r²SCAN, electronic permittivities under 5, in transition metals' compounds, were typically 10% off (4 crystals), and static ones under 20 were 4% off (85, mostly measured at room temperature)."}, "notes": ["The indices and the reflectance, at normal incidence, hold well below the gap and above the vibrations, and the polarisability is by Clausius and Mossotti's relation. A single permittivity is a mean over directions, and the single index and the reflectance follow from the mean electronic permittivity. The principal indices are listed lowest first, and the birefringence is their spread.", "Tensors have x along a and y in the plane of a and b, and a Born tensor is that of the atom at its site's listed position, with a row for each direction of the field. An element's sites are numbered in the structure's order.", "The listed frequencies are harmonic, at Γ and transverse, with each degenerate set given once. Stability away from Γ wasn't calculated.", "The values leave out spin–orbit coupling.", "The remaining notes are on the crystal's structure and ground state.", "The gap in r²SCAN is typically 20 to 30% too narrow, by our tests."], "caution": "Some of these results are doubtful; see the notes after them.", "structure": {"cell": {"a": 6.167, "b": 5.852, "c": 6.888, "beta": 106.51}, "sites": [["Li", "2e", 0.1904, 0.25, 0.3106], ["Sr", "2e", 0.7175, 0.25, 0.4311], ["Sr", "2e", 0.7614, 0.25, 0.9432], ["Re", "2e", 0.2168, 0.25, 0.798], ["N", "2e", 0.3817, 0.25, 0.0625], ["N", "2e", 0.3994, 0.25, 0.6283], ["N", "4f", 0.0302, 0.0054, 0.7482]], "relaxed_in": "r²SCAN", "starting_structure": "a calculated one from the Materials Project"}, "values": {"static_permittivity": 13.1, "electronic_permittivity": 4.87, "ionic_permittivity": 8.27, "refractive_index": 2.21, "principal_refractive_indices": [2.197, 2.207, 2.217], "birefringence": 0.02, "reflectance_below_the_gap": 0.142, "electronic_polarisability_Å3_per_formula_unit": 16.0, "static_permittivity_tensor": [[11.5, 0, -0.4], [0, 14.7, 0], [-0.4, 0, 13.2]], "electronic_permittivity_tensor": [[4.92, 0, 0], [0, 4.87, 0], [0, 0, 4.83]], "born_charges_e": [{"site": "Li", "mean": 1.32, "tensor": [[1.18, 0, -0.07], [0, 1.34, 0], [-0.11, 0, 1.44]]}, {"site": "Sr1", "mean": 2.61, "tensor": [[2.37, 0, 0.39], [0, 2.42, 0], [0.05, 0, 3.03]]}, {"site": "Sr2", "mean": 2.22, "tensor": [[2.64, 0, -0.4], [0, 2.32, 0], [-0.01, 0, 1.71]]}, {"site": "Re", "mean": 2.78, "tensor": [[2.91, 0, 0.03], [0, 2.78, 0], [0.17, 0, 2.65]]}, {"site": "N1", "mean": -2.17, "tensor": [[-1.69, 0, -0.53], [0, -1.43, 0], [-0.91, 0, -3.4]]}, {"site": "N2", "mean": -2.32, "tensor": [[-3.1, 0, 1.07], [0, -1.31, 0], [1.34, 0, -2.54]]}, {"site": "N3", "mean": -2.22, "tensor": [[-2.15, -0.83, -0.24], [-0.86, -3.06, -0.32], [-0.26, -0.25, -1.44]]}], "infrared_active_frequencies_cm-1": [72, 109, 112, 148, 188, 196, 199, 222, 231, 294, 346, 372, 388, 409, 449, 455, 484, 758, 828, 833, 972], "permittivity_that_each_adds": [0.15, 2.14, 0.71, 1.45, 0.24, 0.59, 0.29, 0.0, 0.35, 0.43, 0.24, 0.02, 0.18, 0.31, 0.06, 0.16, 0.09, 0.35, 0.28, 0.22, 0.01], "other_optical_frequencies_cm-1": [86, 91, 101, 106, 112, 135, 139, 175, 195, 227, 246, 262, 267, 370, 407, 410, 434, 451, 461, 470, 770, 818, 833, 971], "highest_polar_longitudinal_frequency_cm-1": 980}, "ground_state": {"method": "r²SCAN", "program": "dft", "energy_above_hull_meV_per_atom": 0, "magnetic_order": "none"}, "notes_on_the_results": {"notes": ["The k-mesh may be coarse for the vibrations. It wasn't refined further, since a small error in their forces would change the static permittivity by under 4%.", "Of the 8.27 that the ions add to the mean permittivity, 2.14 comes from the vibration at 109 cm⁻¹ (kinetic energy 45% Sr, 36% N and 18% Re), 1.45 from that at 148 cm⁻¹ (61% Sr and 33% Re) and 0.71 from that at 112 cm⁻¹ (87% Sr). The lowest vibration that adds 0.1 or more is at 72 cm⁻¹ (87% Sr and 12% N), and adds 0.15. The polar vibrations' mean frequency, weighted by what each adds and taken over inverse squares, is 148 cm⁻¹.", "The lowest optical vibration's kinetic energy is 87% Sr and 12% N, and the highest one's 99% N.", "The structure's symmetry forbids piezoelectricity."]}, "run_times": {"this_property": ["r²SCAN DFPT Γ-point phonons, permittivity and Born charges with their ground state (16 atoms, 60 k-points, further k-points of its own for the field's response): 38 s on 16 vCPUs (AMD EPYC)."]}}